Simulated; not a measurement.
{"title": "A matched pair for the selective deposition of HfO₂: Hf(NMe₂)₄, with butanal as the inhibitor, on W(110) and on hydroxylated Si₃N₄", "precursor": "Hf(NMe₂)₄ [tetrakis(dimethylamido)hafnium]", "inhibitor": "butanal", "co-reactant": "H₂O [water]", "series": ["Selective deposition: Hf(NMe₂)₄ [tetrakis(dimethylamido)hafnium], after each inhibitor, on two surfaces. The first is bare W(110), and the second is β-Si₃N₄(0001) with 6.0 OH and 6.0 NH per nm²", "Selective deposition: Hf(NMe₂)₄ [tetrakis(dimethylamido)hafnium], after butanal, on two surfaces. The first is bare W(110), and the second is each member in turn"], "method": "Plane-wave PAW DFT, on periodic slabs. Learned potentials quenched any glass and proposed the poses and paths, and r²SCAN+rVV10 refined the lowest, so it gives the structures, bond lengths and charges. The other functionals' energies are single points on those structures, with hybrids only where the slab has a gap. A lower pose or path may exist, and only a few sorts of first reaction were searched. On a layer those were up to three sorts at what is left of the surface, and one attack on the inhibitor.", "known_errors": "Such calculations failed our test of whether they predict a measured selectivity. A kinetic rule, which we fixed beforehand, turned their energies into a call of growth on one surface, on the other, or with no selectivity. It was right for 22 of 50 published cases (44%), where always saying “no selectivity” is right for 25. Of the 25 selective cases it got 6 and had 3 backwards, and it called 9 of the other 25 selective. Where all the functionals agreed it was right for 19 of 38. On 24 further cases it got 11, as does that same guess. This tests the slabs, the energies and that rule together, and says nothing of any one energy's accuracy. The simpler comparisons of rates that are given here weren't tested themselves, and neither they nor the methods' agreement should be read as a forecast of whether or where a film grows. Each surface is one small, ideal patch, which is taken to stay as it is. A rate is that of the most reactive site that was found, however scarce, so a face with few such sites can seem as reactive as one with many. Steps, grain boundaries, dirt, later reactions, the precursor's decomposition in the gas and the growth of nuclei are left out, so a ratio of first steps' rates isn't a film's selectivity. This method's transition states missed our check against measurements: r²SCAN+rVV10 put 18 of 19, mostly of small molecules on silicon and metals, lower against the gas than experiments do, and was off by 0.38 eV on average (76% of their mean size, or 3.7 decades in a rate at 250 °C), and rev-vdW-DF2 by 0.30 eV (59%). A second check judged r²SCAN+rVV10's mean errors by pass marks that we fixed beforehand. Its measurements are mostly of small molecules, and its desorptions mostly of weakly bound ones, near 200 K. The 55 free-energy barriers to desorption from metals were 22% off, mostly too high, which passes, but is no better than guessing one value for all (rev-vdW-DF2 was 30% off, mostly too low, and misses). Without Au and Ag r²SCAN+rVV10's error is 32%, which would miss. The 31 on bare oxides and graphite were 18% off, which passes (rev-vdW-DF2 was 29% off, and misses). The 20 prefactors of desorption were 1.5 decades off, mostly too high, which only just passes, but is no better than guessing one value for all. The 16 free-energy barriers to a first reaction on metals were 26% off, mostly too low, which misses (rev-vdW-DF2 was 26% off, mostly too low, and misses). The 14 free-energy barriers to a layer's decomposition on metals were 51% off, mostly too high, which misses, and is no better than guessing one value for all (rev-vdW-DF2 was 50% off, and misses). The worst was four times too high, in a perfect layer that left its fragments no free site, and 3 more layers gave no value. The 10 chances that a precursor reacts at a collision were 4.2 decades off, too high in 8, which misses, and is no better than guessing one value for all (rev-vdW-DF2 was 4.0 decades off, too high in 8, and misses). About half of those references are our estimates from the dose that saturates a face, whereas the calculation is for its best site. The 12 chances that H₂ or CH₄ reacts at a collision with a metal were 1.6 decades off, too high in 12, which passes (rev-vdW-DF2 was 1.0 decades off, too high in 10, and passes). The 43 full layers' densities were 27% off, which misses. On metals the outcome was right for 42 of 43 molecules that react on heating, and 18 of 27 that leave whole, which misses. Another 5 of its slowest cases hadn't ended. No rate was checked for a precursor of Mo, Ru or Hf, on a native oxide, or for any precursor on a layer. The hydroxylated Si₃N₄ slab isn't in its lowest form. The values here count from the slab as it was prepared, unless they say otherwise.", "definitions": "Energies are electronic ones, in eV, with no zero-point term. A binding energy, a top and a reaction energy count from the surface and the molecule apart, and are negative where they lie lower. A reaction's top is its highest saddle, or what stands in for one, and its products may lie higher still. Its barrier is that top above the whole molecule's bound state, as it's given. No barrier was searched between that state and the gas or a path's start, so the desorption barrier is taken as the binding's size. A reaction's values are those of the site where its path was followed, and its product may lie lower at another. A table of the fastest reaction's rates takes each method's own fastest at each temperature. But on a layer each reaction's way in from the gas was followed too, and gives the top where it's the harder step. A layer's loss counts from the intact layer, with any co-reactant apart. It's that of one of the better-held molecules, so a weaker one may go sooner, and the last ones later. A method that has no value for it is given r²SCAN+rVV10's in the fates. Those and the uptakes are a freshly dosed layer's, before any co-reactant. A star marks what is bound to the surface, and ·H a molecule or ligand that has taken up a hydrogen.", "rates": {"about": "Rates are by transition-state theory, from each named method's energies on r²SCAN+rVV10's structures, with a value for each temperature. The spread is the range of the methods' logarithms. rev-vdW-DF2 and optB88-vdW are close kin, so their agreement shows little. Gases are ideal, with their translation, rigid rotation, symmetry number and spin. Calculated vibrations are r²SCAN+rVV10's harmonic ones, of the whole molecule and of the surface's light atoms that it engages. A small imaginary one counts as real, and any under 50 cm⁻¹ is raised to that. Estimated vibrations come from a rule of ours, which turns a gas's rigid motions into soft vibrations and is fitted to calculated ones, so their prefactors are only typical ones. On 919 calculated states, most of them outside that fit, it misses the free energy's thermal part by 12% on average (about 13-fold in a rate at 280 °C), and by far more with bulky ligands, so it's shifted to match a like calculated state where there is one. For a bulky precursor that is bonded or reacting on an insulator's layer, that shift instead comes from fits of ours to how tightly its structure is held, made on about 4,000 calculated states. With each face left out in turn, they miss those states' thermal part by 5% on average (about threefold in a rate at 250 °C). They're less sure in the most crowded states, and at a top that is no saddle. On a conductor's layer the same fits are used, and are less sure, since they were made on insulators. They're corrected there by half of their mean miss on the clean face, for that precursor or else for others. Every site is taken to cover 0.2 nm², to match the calculated one, to ignore its neighbours and to trap each molecule that strikes it while it's empty. Desorption follows from that by detailed balance. “At once” marks a constant over kT/h, about 10¹³ s⁻¹, where this theory fails and no spread is given. A reaction's rate is how fast an unreacted site is converted for good, if that were its only reaction. A product can fall back until its by-product leaves, or until a further step uses it up, which is assumed to take a second. Only the time that a site spends unreacted is counted, so a rate can exceed that step's. A layer's group that leaves as a molecule counts as lost only once it's in the gas. An H atom that splits off an arriving molecule on a metal is assumed not to return. The rate includes the wait for a molecule, so it can't exceed the collisions, and methods that all reach that limit may still differ on the barrier. Tunnelling, other conformers and a weakly bound molecule's free gliding are left out, so the spread isn't the whole error. These are single steps on an ideal face, and not rates of growth.", "celsius": [150, 250, 350], "pressures_Pa": {"precursor": 10, "inhibitor": 100, "co-reactant": 100}}, "surfaces": {"W(110)": {"is": "bare W(110)", "work_function_eV": {"r²SCAN+rVV10": 4.99}}, "hydroxylated Si₃N₄": {"is": "β-Si₃N₄(0001) with 6.0 OH and 6.0 NH per nm²", "note": "The crystal's own narrow channels run straight through the slab, to its held back. Its lowest empty level lies at its back.", "slab's_band_edges_from_the_vacuum_eV": {"r²SCAN+rVV10": {"highest_filled": -6.61, "lowest_empty": -1.92}, "HSE06-D3(BJ)": {"highest_filled": -7.25, "lowest_empty": -2.17}}}}, "precursor_on_the_clean_surfaces": {"W(110)": {"cell": "1.13 nm², 64 atoms before the gas, 3×3 k-points and 510 eV", "whole_molecule": {"held_by": "3 bonds between its Hf and the face's W and 3 bonds between its N and the face's W", "shortest_distances_Å": {"its Hf to the face's W": 2.97, "its N to the face's W": 2.3}, "its_most_stretched_bond": "Hf–N, by 7%", "bader_charge_of_the_bound_molecule_e": -0.37, "binding_energy_eV": {"r²SCAN+rVV10": -4.02, "rev-vdW-DF2": -3.41, "optB88-vdW": -3.36, "spread": "0.66 eV (16%)"}, "vibrations": "calculated", "desorption": {"log10_prefactor_per_second_at_250_C": 23.8, "log10_rate_constant_per_second": {"r²SCAN+rVV10": [-23.7, -14.6, -8.5], "rev-vdW-DF2": [-16.6, -8.8, -3.6], "optB88-vdW": [-15.9, -8.3, -3.2], "spread": [7.8, 6.3, 5.3]}}}, "fastest_reaction_by_r²SCAN+rVV10_at_250_C": {"equation": "Hf(NMe₂)₄ → C₈H₂₃HfN₄* + H*, by C–H scission", "sort": "scission of one of its C–H bonds", "lengths_at_its_top_Å": {"C–H, parting": 1.48}, "bader_charge_of_the_gas's_atoms_at_its_end_e": -1.24, "barrier_eV": {"r²SCAN+rVV10": 0.4, "rev-vdW-DF2": 0.37, "optB88-vdW": 0.44, "spread": "0.07 eV (18%)"}, "top_eV": {"r²SCAN+rVV10": -3.62, "rev-vdW-DF2": -3.04, "optB88-vdW": -2.92, "spread": "0.70 eV (19%)"}, "reaction_energy_eV": {"r²SCAN+rVV10": -4.89, "rev-vdW-DF2": -4.13, "optB88-vdW": -3.96, "spread": "0.93 eV (19%)"}, "vibrations": "calculated", "log10_prefactor_per_second_at_250_C": 13.2}, "log10_rate_of_the_fastest_reaction_per_site_per_second": {"r²SCAN+rVV10": [4.1, 4.1, 4.0], "rev-vdW-DF2": [4.1, 4.1, 4.0], "optB88-vdW": [4.1, 4.1, 4.0], "spread": [0.0, 0.0, 0.0]}, "other_reactions": [{"equation": "Hf(NMe₂)₄ → Hf(NMe₂)₃* + NMe₂*", "doubts": ["Some of these results are doubtful; see the notes after them."], "r²SCAN+rVV10": {"top_eV": -3.58, "reaction_energy_eV": -4.24}, "notes_on_the_results": {"doubts": ["At 250 °C its product mostly falls back.", "One of its bonds parts where no saddle was located, so its saddle is that of another stage."]}}]}, "hydroxylated Si₃N₄": {"cell": "1.50 nm², 150 atoms before the gas, 1×1 k-points and 540 eV", "whole_molecule": {"held_by": "2 hydrogen bonds between its N and the face's H", "shortest_distances_Å": {"its N to the face's H": 1.76}, "bader_charge_of_the_bound_molecule_e": 0.15, "binding_energy_eV": {"r²SCAN+rVV10": -1.04, "rev-vdW-DF2": -0.86, "optB88-vdW": -1.18, "HSE06-D3(BJ)": -1.03, "ωB97M-V": -1.05, "spread": "0.32 eV (31%)"}, "vibrations": "calculated", "desorption": {"log10_prefactor_per_second_at_250_C": 20.6, "log10_rate_constant_per_second": {"r²SCAN+rVV10": [9.3, 11.5, 12.9], "rev-vdW-DF2": [11.4, "at once", "at once"], "optB88-vdW": [7.6, 10.1, 11.8], "HSE06-D3(BJ)": [9.4, 11.6, 13.0], "ωB97M-V": [9.2, 11.4, 12.8], "spread": [3.8, null, null]}}}, "fastest_reaction_by_r²SCAN+rVV10_at_250_C": {"equation": "O–H* + Hf(NMe₂)₄ → O–Hf(NMe₂)₃* + HNMe₂", "doubts": ["Some of these results are doubtful; see the notes after them."], "sort": "exchange of its NMe₂ with the face's O–H", "lengths_at_its_top_Å": {"O–H, parting": 1.16, "H–N, forming": 1.34, "Hf–O, forming": 3.83}, "barrier_eV": {"r²SCAN+rVV10": 0.08, "rev-vdW-DF2": -0.01, "optB88-vdW": 0.05, "HSE06-D3(BJ)": 0.03, "ωB97M-V": 0.19, "spread": "0.20 eV"}, "top_eV": {"r²SCAN+rVV10": -0.95, "rev-vdW-DF2": -0.87, "optB88-vdW": -1.14, "HSE06-D3(BJ)": -1.0, "ωB97M-V": -0.86, "spread": "0.28 eV (29%)"}, "reaction_energy_with_the_by_product_in_the_gas_eV": {"r²SCAN+rVV10": -1.59, "rev-vdW-DF2": -1.44, "optB88-vdW": -1.69, "HSE06-D3(BJ)": -1.73, "ωB97M-V": -1.68, "spread": "0.29 eV (18%)"}, "desorption_barrier_of_the_by_product_eV": {"r²SCAN+rVV10": 0.32, "rev-vdW-DF2": 0.21, "optB88-vdW": 0.32, "HSE06-D3(BJ)": 0.19, "ωB97M-V": 0.33, "spread": "0.14 eV (44%)"}, "vibrations": "calculated", "notes_on_the_results": {"doubts": ["Another proposed path, which might be lower, came to nothing in DFT."]}}, "log10_rate_of_the_fastest_reaction_per_site_per_second": {"r²SCAN+rVV10": [4.1, 4.1, 4.0], "rev-vdW-DF2": [4.1, 4.1, 3.7], "optB88-vdW": [4.1, 4.1, 4.0], "HSE06-D3(BJ)": [4.1, 4.1, 4.0], "ωB97M-V": [4.1, 4.1, 3.7], "spread": [0.0, 0.0, 0.3]}, "other_reactions": [{"equation": "N–H* + Hf(NMe₂)₄ → N–Hf(NMe₂)₃* + HNMe₂", "doubts": ["Some of these results are doubtful; see the notes after them."], "r²SCAN+rVV10": {"top_eV": -0.35}, "notes_on_the_results": {"doubts": ["Its top is a constrained structure, and no saddle."]}}]}}, "inhibitor_on_the_clean_surfaces": {"W(110)": {"cell": "1.13 nm², 64 atoms before the gas, 3×3 k-points and 540 eV", "whole_molecule": {"held_by": "2 bonds between its O and the face's W and 4 bonds between its C and the face's W", "shortest_distances_Å": {"its O to the face's W": 2.07, "its C to the face's W": 2.24}, "its_most_stretched_bond": "C–O, by 20%", "bader_charge_of_the_bound_molecule_e": -1.05, "binding_energy_eV": {"r²SCAN+rVV10": -2.76, "rev-vdW-DF2": -2.35, "optB88-vdW": -2.26, "spread": "0.50 eV (18%)"}, "vibrations": "calculated", "desorption": {"log10_prefactor_per_second_at_250_C": 18.8, "log10_rate_constant_per_second": {"r²SCAN+rVV10": [-13.9, -7.7, -3.4], "rev-vdW-DF2": [-9.1, -3.8, -0.2], "optB88-vdW": [-8.0, -2.9, 0.6], "spread": [5.9, 4.8, 4.0]}}}, "fastest_reaction_by_r²SCAN+rVV10_at_250_C": {"equation": "butanal → C₄H₇O* + H*, by C–H scission", "doubts": ["Some of these results are doubtful; see the notes after them."], "sort": "scission of one of its C–H bonds", "lengths_at_its_top_Å": {"C–H, parting": 1.56}, "bader_charge_of_the_gas's_atoms_at_its_end_e": -1.64, "barrier_eV": {"r²SCAN+rVV10": 0.34, "rev-vdW-DF2": 0.33, "optB88-vdW": 0.36, "spread": "0.03 eV (9%)"}, "top_eV": {"r²SCAN+rVV10": -2.42, "rev-vdW-DF2": -2.02, "optB88-vdW": -1.9, "spread": "0.52 eV (21%)"}, "reaction_energy_eV": {"r²SCAN+rVV10": -3.08, "rev-vdW-DF2": -2.65, "optB88-vdW": -2.55, "spread": "0.53 eV (17%)"}, "vibrations": "calculated", "log10_prefactor_per_second_at_250_C": 13.2, "notes_on_the_results": {"doubts": ["By r²SCAN+rVV10 at 250 °C its H could return within a second, so its rate holds only if that H is carried off.", "Its reaction energy is that of a lower form of the product, to which no way was calculated."]}}, "log10_rate_of_the_fastest_reaction_per_site_per_second": {"r²SCAN+rVV10": [5.5, 5.4, 5.4], "rev-vdW-DF2": [5.5, 5.4, 5.4], "optB88-vdW": [5.5, 5.4, 5.4], "spread": [0.0, 0.0, 0.0]}}, "hydroxylated Si₃N₄": {"cell": "1.50 nm², 150 atoms before the gas, 1×1 k-points and 540 eV", "whole_molecule": {"held_by": "2 hydrogen bonds between its O and the face's H", "shortest_distances_Å": {"its O to the face's H": 1.79}, "bader_charge_of_the_bound_molecule_e": 0.05, "binding_energy_eV": {"r²SCAN+rVV10": -0.78, "rev-vdW-DF2": -0.69, "optB88-vdW": -0.84, "HSE06-D3(BJ)": -0.75, "ωB97M-V": -0.79, "spread": "0.15 eV (19%)"}, "vibrations": "calculated", "desorption": {"log10_prefactor_per_second_at_250_C": 16.7, "log10_rate_constant_per_second": {"r²SCAN+rVV10": [8.8, 10.3, 11.3], "rev-vdW-DF2": [9.9, 11.2, 12.1], "optB88-vdW": [8.1, 9.8, 10.9], "HSE06-D3(BJ)": [9.2, 10.7, 11.6], "ωB97M-V": [8.7, 10.2, 11.2], "spread": [1.8, 1.4, 1.2]}}}, "fastest_reaction_by_r²SCAN+rVV10_at_250_C": {"equation": "O–H* + butanal → O–(butanal·H)*", "doubts": ["Some of these results are doubtful; see the notes after them."], "sort": "addition of the face's O–H across its C=O bond", "lengths_at_its_top_Å": {"O–H, parting": 1.86, "H–O, forming": 2.07, "C–O, forming": 1.55}, "bader_charge_of_the_gas's_atoms_at_its_end_e": 0.0, "barrier_eV": {"r²SCAN+rVV10": 0.73, "rev-vdW-DF2": 0.71, "optB88-vdW": 0.76, "HSE06-D3(BJ)": 0.77, "ωB97M-V": 0.88, "spread": "0.17 eV (23%)"}, "top_eV": {"r²SCAN+rVV10": -0.05, "rev-vdW-DF2": 0.02, "optB88-vdW": -0.08, "HSE06-D3(BJ)": 0.03, "ωB97M-V": 0.08, "spread": "0.16 eV"}, "reaction_energy_eV": {"r²SCAN+rVV10": -0.89, "rev-vdW-DF2": -0.76, "optB88-vdW": -0.87, "HSE06-D3(BJ)": -0.92, "ωB97M-V": -0.93, "spread": "0.17 eV (19%)"}, "vibrations": "calculated and estimated", "log10_prefactor_per_second_at_250_C": 11.1, "notes_on_the_results": {"doubts": ["By r²SCAN+rVV10 at 250 °C its product mostly falls back, so its rate rests on the assumed further step, and would be higher if that is quicker.", "Its top has no imaginary vibration among the atoms that were moved, so it's very flat, or needs more of the face to move."]}}, "log10_rate_of_the_fastest_reaction_per_site_per_second": {"r²SCAN+rVV10": [-4.6, -6.3, -7.5], "rev-vdW-DF2": [-6.2, -7.6, -8.6], "optB88-vdW": [-4.9, -6.6, -7.7], "HSE06-D3(BJ)": [-4.3, -6.1, -7.3], "ωB97M-V": [-4.3, -6.0, -7.2], "spread": [1.9, 1.6, 1.4]}, "other_reactions": [{"equation": "N–H* + butanal → N–(butanal·H)*", "doubts": ["Some of these results are doubtful; see the notes after them."], "r²SCAN+rVV10": {"top_eV": 1.5, "reaction_energy_eV": 0.79}, "notes_on_the_results": {"doubts": ["At 250 °C its product mostly falls back.", "Another proposed path, which might be lower, came to nothing in DFT.", "Its reaction energy is that of a lower form of the product, to which no way was calculated."]}}]}}, "inhibitor_layers": {"W(110)": {"form": "a layer of C₄H₇O from butanal, held by O–W and C–W bonds (butanal → C₄H₇O* + ½ H₂)", "height_Å": 5.2, "bonds_to_the_face": {"C–W": {"mean_Å": 2.38}, "O–W": {"for_each_molecule": 1.5, "mean_Å": 2.09}}, "share_of_the_face_hidden_from_above": 0.92, "widest_opening_from_above_Å": 1.2, "widest_opening_with_one_missing_Å": 2.7, "energy_of_adding_the_first_eV": {"r²SCAN+rVV10": -2.32, "rev-vdW-DF2": -2.05, "optB88-vdW": -1.98, "spread": "0.34 eV (15%)"}, "loss_by_H₂O": {"equation": "C₄H₇O* + H₂O → butanal + OH*", "doubts": ["Some of these results are doubtful; see the notes after them."], "top_eV": {"r²SCAN+rVV10": 0.64, "rev-vdW-DF2": 0.76, "optB88-vdW": 0.74, "spread": "0.12 eV (19%)"}, "reaction_energy_with_the_by_product_in_the_gas_eV": {"r²SCAN+rVV10": 1.0, "rev-vdW-DF2": 0.95, "optB88-vdW": 0.92, "spread": "0.08 eV (8%)"}, "vibrations": "calculated", "log10_rate_per_molecule_per_second": {"r²SCAN+rVV10": [-6.5, -5.0], "rev-vdW-DF2": [-7.9, -6.1, -4.9], "optB88-vdW": [-7.7, -4.8]}, "notes_on_the_results": {"doubts": ["A stretch of its way has no located saddle, and a higher one may lie there.", "The layer is crowded, in that its weakest molecule gains 0.4 eV less than a lone one in r²SCAN+rVV10. Any one molecule's loss can relieve that, so a fast loss may only thin the layer."]}}}, "hydroxylated Si₃N₄": {"form": "a layer of C₄H₉O from butanal, held by C–O bonds, in place of some of the face's H (butanal + H* → C₄H₉O*)", "molecules_in_the_cell": 9, "molecules_per_nm2": 6.0, "height_Å": 5.5, "bonds_to_the_face": {"C–O": {"for_each_molecule": 1.0, "mean_Å": 1.44}}, "hydrogen_bonds": {"the face's N–H to its O": {"for_each_molecule": 0.6, "mean_Å": 2.06}, "its O–H to the face's O": {"for_each_molecule": 0.7, "mean_Å": 1.79}, "its O–H to the face's N": {"for_each_molecule": 0.2, "mean_Å": 2.09}}, "share_of_the_face_hidden_from_above": 1.0, "widest_opening_from_above_Å": 0.3, "widest_opening_with_one_missing_Å": 2.1, "face's_protons_left_in_the_cell": {"N–H": 9}, "energy_of_adding_the_first_eV": {"r²SCAN+rVV10": -0.89, "rev-vdW-DF2": -0.76, "optB88-vdW": -0.87, "HSE06-D3(BJ)": -0.92, "ωB97M-V": -0.93, "spread": "0.17 eV (19%)"}, "notes_on_the_results": {"doubts": ["By r²SCAN+rVV10 this form wouldn't be taken up in 100 s at 100 Pa and then stay for a second, between 100 and 300 °C, so the layer may not form."]}}}, "precursor_on_a_full_layer": {"W(110)": {"cell": "1.48 nm², with 156 atoms in the slab and its layer, 2×2 k-points and a cutoff of 540 eV", "whole_molecule": {"held_by": "no bond or hydrogen bond, going by distances", "shortest_distances_Å": {"its H to an inhibitor's O": 2.33}, "height_of_its_Hf_above_the_undisturbed_layer's_highest_heavy_atom_Å": 2.5, "bader_charge_of_the_bound_molecule_e": 0.03, "binding_energy_eV": {"r²SCAN+rVV10": -0.71, "rev-vdW-DF2": -0.57, "optB88-vdW": -0.91, "spread": "0.34 eV (48%)"}, "vibrations": "estimated", "desorption": {"log10_rate_constant_per_second": {"r²SCAN+rVV10": [11.9, "at once", "at once"], "rev-vdW-DF2": ["at once", "at once", "at once"], "optB88-vdW": [9.6, 11.4, 12.7]}}}, "fastest_reaction_by_r²SCAN+rVV10_at_250_C": {"equation": "Hf(NMe₂)₄ → C₈H₂₃HfN₄* + H*, by C–H scission", "doubts": ["Some of these results are doubtful; see the notes after them."], "sort": "scission of one of its C–H bonds", "lengths_at_its_top_Å": {"C–H, parting": 1.7}, "barrier_eV": {"r²SCAN+rVV10": 1.41, "rev-vdW-DF2": 1.43, "optB88-vdW": 1.46, "spread": "0.05 eV (4%)"}, "top_eV": {"r²SCAN+rVV10": 0.7, "rev-vdW-DF2": 0.86, "optB88-vdW": 0.55, "spread": "0.31 eV (44%)"}, "reaction_energy_eV": {"r²SCAN+rVV10": -0.09, "rev-vdW-DF2": 0.08, "optB88-vdW": -0.21, "spread": "0.29 eV"}, "vibrations": "estimated", "log10_prefactor_per_second_at_250_C": 10.6, "notes_on_the_results": {"doubts": ["By r²SCAN+rVV10 at 250 °C its H could return within a second, so its rate holds only if that H is carried off.", "Its saddle wasn't followed down to the reactants and the products.", "Its product has a HfC₈H₂₃N₄ with no bond to the face or the layer. Whether that would stay wasn't calculated."]}}, "log10_rate_of_the_fastest_reaction_per_site_per_second": {"r²SCAN+rVV10": [-11.7, -10.4, -9.5], "rev-vdW-DF2": [-13.6, -11.9, -10.8], "optB88-vdW": [-10.0, -9.0, -8.3], "spread": [3.6, 2.9, 2.5]}, "other_reactions": [{"equation": "Hf(NMe₂)₄ → Hf(NMe₂)₃* + NMe₂*", "doubts": ["Its way in between the inhibitors wasn't followed all the way from the gas, and may have a higher point.", "Some of these results are doubtful; see the notes after them."], "r²SCAN+rVV10": {"top_eV": 2.38, "reaction_energy_eV": 0.44}, "notes_on_the_results": {"doubts": ["The search moved inhibitors by up to 3.6 Å across the face, and the energies include that. No barrier to those moves was calculated, so the layer may block more than this shows."]}}]}, "hydroxylated Si₃N₄": "It wasn't calculated, since this layer isn't shown to stay at any of these temperatures, by any of the methods."}, "precursor_on_a_layer_with_one_molecule_missing": {"W(110)": {"cell": "1.48 nm², with 144 atoms in the slab and its layer, 2×2 k-points and a cutoff of 540 eV", "whole_molecule": {"held_by": "no bond or hydrogen bond, going by distances", "shortest_distances_Å": {"its H to the face's W": 2.32}, "height_of_its_Hf_above_the_undisturbed_layer's_highest_heavy_atom_Å": 1.0, "bader_charge_of_the_bound_molecule_e": 0.08, "binding_energy_eV": {"r²SCAN+rVV10": -1.18, "rev-vdW-DF2": -0.93, "optB88-vdW": -1.3, "spread": "0.37 eV (31%)"}, "vibrations": "estimated", "desorption": {"log10_prefactor_per_second_at_250_C": 19.1, "log10_rate_constant_per_second": {"r²SCAN+rVV10": [6.4, 8.8, 10.5], "rev-vdW-DF2": [9.3, 11.2, 12.4], "optB88-vdW": [5.0, 7.7, 9.5], "spread": [4.3, 3.5, 2.9]}}}, "fastest_reaction_by_r²SCAN+rVV10_at_250_C": {"equation": "Hf(NMe₂)₄ → C₈H₂₃HfN₄* + H*, by C–H scission", "doubts": ["Some of these results are doubtful; see the notes after them."], "sort": "scission of one of its C–H bonds", "lengths_at_its_top_Å": {"C–H, parting": 1.58}, "barrier_eV": {"r²SCAN+rVV10": 0.73, "rev-vdW-DF2": 0.74, "optB88-vdW": 0.92, "spread": "0.19 eV (26%)"}, "top_eV": {"r²SCAN+rVV10": -0.45, "rev-vdW-DF2": -0.2, "optB88-vdW": -0.38, "spread": "0.25 eV (56%)"}, "vibrations": "estimated", "log10_prefactor_per_second_at_250_C": 11.3, "notes_on_the_results": {"doubts": ["By r²SCAN+rVV10 at 250 °C its H could return within a second, so its rate holds only if that H is carried off."]}}, "log10_rate_of_the_fastest_reaction_per_site_per_second": {"r²SCAN+rVV10": [2.7, 1.4, 0.6], "rev-vdW-DF2": [-0.3, -1.1, -1.5], "optB88-vdW": [1.8, 0.7, 0.0], "spread": [3.0, 2.5, 2.1]}, "other_reactions": [{"equation": "Hf(NMe₂)₄ → Hf(NMe₂)₃* + NMe₂*", "r²SCAN+rVV10": {"top_eV": -0.85}, "notes_on_the_results": {"doubts": ["At 250 °C its product mostly falls back."]}}, {"equation": "[C₄H₇O]* + Hf(NMe₂)₄ → NMe₂* + [C₄H₇O]Hf(NMe₂)₃*, where the inhibitor's group is in square brackets"}]}, "hydroxylated Si₃N₄": "It wasn't calculated, since this layer isn't shown to stay at any of these temperatures, by any of the methods."}, "comparison": {"about": "These are calculated steps on ideal slabs, and no forecast of whether or where a film grows, even where the methods agree. A rule that we built on such steps called 22 of 50 published cases of selective deposition rightly (44%), where always saying “no selectivity” gets 25. What follows comes from the same states as the rates above. The precursor's uptake is how often an empty site gains it for at least a second. Where the bound molecule stays that long, every collision is assumed to count, less any that a calculated saddle before that state turns back. Otherwise it's the collisions times the chance of its likeliest reaction that leaves its central atom there. It has a range where a product can fall back or carry that atom off, or where the whole molecule, if it ignored its neighbours, would fill most sites but leaves within a second, as the further step that uses that state up takes a second or no time. Where r²SCAN+rVV10 has a by-product leave within that second, its calculated exit is the further step, and gives no range. By our own criterion the inhibitor stays where a lone molecule takes the layer's form within 100 s at 100 Pa, and then can't return to the gas within a second. A form that loses an H to a metal, or an acidic one to a bare metallic nitride's N or a metal's adsorbed O (whose hop to the metal is assumed), stays instead unless it's over 0.2 eV uphill in free energy, with that H adsorbed or gone as H₂ at 0.1 Pa, and always where we lack the H's energy. The layer is then taken to be complete, unless heat removes one of its molecules, or takes one over the top of a scission on a metal (other than a β hydrogen's), within a second, which may only thin it, and the precursor then has no rate. Nor has it where a form that wouldn't last crosses such a top, or loses one of two fragments other than H, sooner than it returns to the gas. Otherwise, where no form stays the surface is taken to be clean, though a few molecules may still break there, and where only another form does, whose layer wasn't calculated, the precursor has no rate. A layer is full by our own cut-off on what a further molecule gains, and a missing molecule's site is as it was before the inhibitor came. Further bonds, cross-links and reactions of a molecule's leftover ligands are left out, and only a few sorts of loss were searched. A form that has given off a by-product is assumed not to return, though on a hydroxylated oxide it might, by taking a neighbouring OH's proton.", "the_inhibitor's_fate": {"W(110)": {"note": "These leave out its decomposition, which has no calculated rate.", "r²SCAN+rVV10": ["stays unless it decomposes", "stays unless it decomposes", "stays unless it decomposes"], "rev-vdW-DF2": ["stays unless it decomposes", "stays unless it decomposes", "stays unless it decomposes"], "optB88-vdW": ["stays unless it decomposes", "stays unless it decomposes", "stays unless it decomposes"]}, "hydroxylated Si₃N₄": {"r²SCAN+rVV10": ["doesn't stay", "doesn't stay", "doesn't stay"], "rev-vdW-DF2": ["doesn't stay", "doesn't stay", "doesn't stay"], "optB88-vdW": ["doesn't stay", "doesn't stay", "doesn't stay"], "HSE06-D3(BJ)": ["doesn't stay", "doesn't stay", "doesn't stay"], "ωB97M-V": ["doesn't stay", "doesn't stay", "doesn't stay"]}}, "log10_of_the_precursor's_uptake_on_W(110)_over_that_on_hydroxylated Si₃N₄": {"without the inhibitor": {"r²SCAN+rVV10": [0.0, 0.0, 0.1], "rev-vdW-DF2": [0.0, 0.0, 0.3], "optB88-vdW": [0.0, 0.0, 0.0], "spread": [0.0, 0.0, 0.3]}}, "at_250_C": {"the inhibitor": "By r²SCAN+rVV10, on W(110) the inhibitor stays unless it decomposes, and on hydroxylated Si₃N₄ it doesn't stay. On W(110) no rate is given for the layer's loss by heat.", "without the inhibitor": "By r²SCAN+rVV10, on W(110) the precursor binds by 4.0 eV and stays, and is assumed to be taken up at every collision, which is an upper limit, as any barrier on its way in is left out. On hydroxylated Si₃N₄ the precursor is taken up by reacting (O–H* + Hf(NMe₂)₄ → O–Hf(NMe₂)₃* + HNMe₂), at about 10^4 s⁻¹. Its calculated uptake is within tenfold on the two by all 3 methods. It's over 1 s⁻¹ on both by all 3 methods."}}, "run_times": {"about": "Measured hours of all the calculations that this pair draws on, most of which other records share. A card is a GPU.", "programs": ["dft", "dft", "PET-MAD-S 1.6.0", "simple-dftd3 1.7"], "r²SCAN+rVV10": {"core_hours": 1174.78}, "rev-vdW-DF2": {"core_hours": 122.94}, "optB88-vdW": {"core_hours": 127.77}, "HSE06-D3(BJ)": {"core_hours": 10.93, "card_hours": 0.11}, "ωB97M-V": {"core_hours": 42.68, "card_hours": 0.26}, "searches, and other runs": {"core_hours": 655.33, "card_hours": 0.38}}}